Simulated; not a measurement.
{"formula": "Ti5TaOs4", "space_group": "P4/mmm", "property": "plasma frequency and Fermi velocity", "method": {"name": "r²SCAN", "program": "The DFT code and BoltzTraP2 26.3.1", "known_error": "In our tests on 28 metals, its plasma frequencies missed the measured ones by 13% in the median and were mostly too high, most of all in the magnets Fe and FeSn, at 1.7 and 2.6 times the measured."}, "notes": ["BoltzTraP2 interpolated the bands from 891 irreducible k-points. The sums over the Fermi surface are at 300 K, without spin–orbit coupling. The plasma frequency is Drude's, unscreened. All electrons are taken to have one mean free path λ, which isn't calculated. Correlations that make electrons heavier are left out."], "structure": {"cell": {"a": 3.081, "c": 15.963}, "sites": [["Ti", "1a", 0, 0, 0], ["Ti", "2g", 0, 0, 0.1931], ["Ti", "2g", 0, 0, 0.385], ["Ta", "1d", 0.5, 0.5, 0.5], ["Os", "2h", 0.5, 0.5, 0.0966], ["Os", "2h", 0.5, 0.5, 0.2902]], "relaxed_in": "r²SCAN", "starting_structure": "a calculated one from the Alexandria database"}, "values": {"plasma_frequency_eV": 3.93, "rms_fermi_velocity_1e5_m_per_s": 4.4, "resistivity_times_mean_free_path_1e-16_ohm_m2": 15.7, "lowest_plasma_frequency_eV": 2.77, "highest_plasma_frequency_eV": 4.39, "resistivity_times_mean_free_path_along_best_axis_1e-16_ohm_m2": 12.6, "resistivity_times_mean_free_path_along_worst_axis_1e-16_ohm_m2": 31.2}, "ground_state": {"method": "r²SCAN", "program": "dft", "energy_above_hull_meV_per_atom": 16, "magnetic_order": "none"}, "notes_on_the_results": {"notes": ["The plasma frequency is 4.39 eV in the ab plane and 2.77 along c, with a root mean square of 3.93. On their own k-mesh, these sums have 0.46 states per eV and atom at the Fermi level.", "The resistivity times λ is 12.6 × 10⁻¹⁶ Ω m² in the ab plane and 31.2 along c, with a harmonic mean of 15.7."]}, "run_times": {"this_property": ["r²SCAN single point with band energies (10 atoms, 324 k-points, bands at 63 k-points): 24 s on 4 vCPUs (Intel Xeon).", "r²SCAN single point with band energies, 6 runs (10 atoms, 324 k-points): from 7 s (bands at 144 k-points) to 38 s (bands at 891 k-points) on 16 vCPUs (Intel Xeon), summing to 2.2 min.", "BoltzTraP2, band interpolation and Boltzmann transport, 4 runs (10 atoms, 7 bands): from 7 s (330 irreducible k-points) to 13 s (891 irreducible k-points) on 4 vCPUs (AMD EPYC), summing to 38 s.", "Together these used 40 vCPU-minutes."]}}